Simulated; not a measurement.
{"series": "On amorphous SiO₂ with 4.1 F per nm², M(CH₃)₃ hands one CH₃ to one Si atom, and leaves with one of the surface's halogen atoms", "what_changes": "the central atom M", "about": "These values are gathered from the members' own records, and the series may have further members that aren't given here. A pair of members is compared in the methods that have both. The methods disagree on it if two put it in opposite orders, each by more than any stated margin, and it's otherwise too close to tell if one is within that margin. Signs are counted likewise. A percentage is null where the mean size is within the margin. Agreement between methods doesn't show that they're right.", "quantities": [{"quantity": "the barrier from the lowest earlier minimum on the surface to the saddle, in eV", "methods_and_checks": ["A model of a step in thermal atomic layer etching. Materials and reagents are varied systematically, so this pair needn't be a known or workable etch. A star marks what is bound to the surface. Each gas is the one written molecule, though some would condense or form dimers, as those of Al and Ga do strongly. Plane-wave PAW DFT on slabs in the DFT code, with no zero-point terms. A learned potential proposed the structures, r²SCAN+rVV10 converged them, and any other method is a single point on those. This sort missed our check against the temperatures at which chlorosilanes begin to exchange Cl for F on fluoride powders, which tests only an order. Over 14 cases, the path's highest point over the free reagent in r²SCAN+rVV10 put 16 of 22 like pairs (73%) in the measured order, where the mark was 75% and chance gives 50%. No other reagent or sort of surface was tested. Si(CH₃)₄, which doesn't react, lay above SiCl₄ on 5 of the 5 fluorides that have both values, where the mark was 5 of 6. No single step's measured barrier was found. RPBE has no dispersion term, so can put a state that dispersion binds, as it does a large adsorbed molecule, far too high. The methods' agreement is therefore also counted without it. A value “on a cluster” is a hybrid's on the slab, corrected to the named method on a cluster that is cut from it, and so isn't independent of that hybrid's. A search with twice the effort and another seed led DFT to a highest saddle or a product over 0.1 eV lower in 8 of 28 repeated cases (by up to 1.19 eV), and to another sort of outcome in 3. On bare oxides alone, it found a lower one in 4 of 7. "], "members": [{"member": "Al", "note": "F* + Al(CH₃)₃ → CH₃* + AlF(CH₃)₂. Al goes to a terminal F of the same Si atom. It's on the prepared surface, which can rebuild to a lower form. Its own record lists a doubt.", "r²SCAN+rVV10": 0.83, "CCSD(T) on a cluster": 0.99, "HSE06-D3(BJ)": 0.92, "rev-vdW-DF2": 0.87, "RPBE": 0.89, "ωB97M-V": 0.91}, {"member": "B", "note": "F* + B(CH₃)₃ → CH₃* + BF(CH₃)₂. B goes to a terminal F of the same Si atom. It's on the prepared surface, which can rebuild to a lower form. Its own record lists a doubt.", "r²SCAN+rVV10": 1.99, "CCSD(T) on a cluster": 2.19, "HSE06-D3(BJ)": 2.04, "rev-vdW-DF2": 1.93, "RPBE": 1.78, "ωB97M-V": 2.04}, {"member": "Ga", "note": "F* + Ga(CH₃)₃ → CH₃* + GaF(CH₃)₂. Ga goes to a terminal F of the same Si atom. It's on the prepared surface, which can rebuild to a lower form. Its own record lists a doubt.", "r²SCAN+rVV10": 1.33, "CCSD(T) on a cluster": 1.54, "HSE06-D3(BJ)": 1.44, "rev-vdW-DF2": 1.33, "RPBE": 1.35, "ωB97M-V": 1.4}, {"member": "In", "note": "F* + In(CH₃)₃ → CH₃* + InF(CH₃)₂. In goes to a terminal F of the same Si atom. It's on the prepared surface, which can rebuild to a lower form. Its own record lists a doubt.", "r²SCAN+rVV10": 1.29, "CCSD(T) on a cluster": 1.48, "HSE06-D3(BJ)": 1.43, "rev-vdW-DF2": 1.26, "RPBE": 1.18, "ωB97M-V": 1.37}], "agreement": {"margin": 0.03, "all methods but CCSD(T) on a cluster and RPBE": {"on_each_member's_sign": {"agree": 4, "disagree": 0}, "on_each_pair's_order": {"agree": 5, "disagree": 0, "too_close_to_tell": 1}}, "all methods": {"on_each_member's_sign": {"agree": 4, "disagree": 0}, "on_each_pair's_order": {"agree": 5, "disagree": 0, "too_close_to_tell": 1}}, "HSE06-D3(BJ) against r²SCAN+rVV10": {"on_each_member's_sign": {"agree": 4, "disagree": 0}, "on_each_pair's_order": {"agree": 5, "disagree": 0, "too_close_to_tell": 1}, "mean_difference": 0.0975, "mean_absolute_difference_as_percent_of_the_mean_size": 7.2, "mean_absolute_difference_in_changes_between_members_as_percent_of_their_mean_size": 8.2}, "rev-vdW-DF2 against r²SCAN+rVV10": {"on_each_member's_sign": {"agree": 4, "disagree": 0}, "on_each_pair's_order": {"agree": 6, "disagree": 0}, "mean_difference": -0.0125, "mean_absolute_difference_as_percent_of_the_mean_size": 2.4, "mean_absolute_difference_in_changes_between_members_as_percent_of_their_mean_size": 9.4}, "ωB97M-V against r²SCAN+rVV10": {"on_each_member's_sign": {"agree": 4, "disagree": 0}, "on_each_pair's_order": {"agree": 5, "disagree": 0, "too_close_to_tell": 1}, "mean_difference": 0.07, "mean_absolute_difference_as_percent_of_the_mean_size": 5.1, "mean_absolute_difference_in_changes_between_members_as_percent_of_their_mean_size": 2.8}, "CCSD(T) on a cluster against r²SCAN+rVV10": {"on_each_member's_sign": {"agree": 4, "disagree": 0}, "on_each_pair's_order": {"agree": 6, "disagree": 0}, "mean_difference": 0.19, "mean_absolute_difference_as_percent_of_the_mean_size": 14.0, "mean_absolute_difference_in_changes_between_members_as_percent_of_their_mean_size": 4.5}, "RPBE against r²SCAN+rVV10": {"on_each_member's_sign": {"agree": 4, "disagree": 0}, "on_each_pair's_order": {"agree": 6, "disagree": 0}, "mean_difference": -0.06, "mean_absolute_difference_as_percent_of_the_mean_size": 7.4, "mean_absolute_difference_in_changes_between_members_as_percent_of_their_mean_size": 26.7}}}, {"quantity": "the largest rise on the whole way from the reactants to the products, any desorption included, in eV", "methods_and_checks": ["A model of a step in thermal atomic layer etching. Materials and reagents are varied systematically, so this pair needn't be a known or workable etch. A star marks what is bound to the surface. Each gas is the one written molecule, though some would condense or form dimers, as those of Al and Ga do strongly. Plane-wave PAW DFT on slabs in the DFT code, with no zero-point terms. A learned potential proposed the structures, r²SCAN+rVV10 converged them, and any other method is a single point on those. This sort missed our check against the temperatures at which chlorosilanes begin to exchange Cl for F on fluoride powders, which tests only an order. Over 14 cases, the path's highest point over the free reagent in r²SCAN+rVV10 put 16 of 22 like pairs (73%) in the measured order, where the mark was 75% and chance gives 50%. No other reagent or sort of surface was tested. Si(CH₃)₄, which doesn't react, lay above SiCl₄ on 5 of the 5 fluorides that have both values, where the mark was 5 of 6. No single step's measured barrier was found. RPBE has no dispersion term, so can put a state that dispersion binds, as it does a large adsorbed molecule, far too high. The methods' agreement is therefore also counted without it. A value “on a cluster” is a hybrid's on the slab, corrected to the named method on a cluster that is cut from it, and so isn't independent of that hybrid's. A search with twice the effort and another seed led DFT to a highest saddle or a product over 0.1 eV lower in 8 of 28 repeated cases (by up to 1.19 eV), and to another sort of outcome in 3. On bare oxides alone, it found a lower one in 4 of 7. "], "members": [{"member": "Al", "note": "F* + Al(CH₃)₃ → CH₃* + AlF(CH₃)₂. Al goes to a terminal F of the same Si atom. It's on the prepared surface, which can rebuild to a lower form. Its own record lists a doubt.", "r²SCAN+rVV10": 0.83, "CCSD(T) on a cluster": 0.99, "HSE06-D3(BJ)": 0.92, "rev-vdW-DF2": 0.87, "RPBE": 1.13, "ωB97M-V": 0.91}, {"member": "B", "note": "F* + B(CH₃)₃ → CH₃* + BF(CH₃)₂. B goes to a terminal F of the same Si atom. It's on the prepared surface, which can rebuild to a lower form. Its own record lists a doubt.", "r²SCAN+rVV10": 1.99, "CCSD(T) on a cluster": 2.19, "HSE06-D3(BJ)": 2.04, "rev-vdW-DF2": 1.93, "RPBE": 2.23, "ωB97M-V": 2.04}, {"member": "Ga", "note": "F* + Ga(CH₃)₃ → CH₃* + GaF(CH₃)₂. Ga goes to a terminal F of the same Si atom. It's on the prepared surface, which can rebuild to a lower form. Its own record lists a doubt.", "r²SCAN+rVV10": 1.33, "CCSD(T) on a cluster": 1.54, "HSE06-D3(BJ)": 1.44, "rev-vdW-DF2": 1.33, "RPBE": 1.66, "ωB97M-V": 1.4}, {"member": "In", "note": "F* + In(CH₃)₃ → CH₃* + InF(CH₃)₂. In goes to a terminal F of the same Si atom. It's on the prepared surface, which can rebuild to a lower form. Its own record lists a doubt.", "r²SCAN+rVV10": 1.29, "CCSD(T) on a cluster": 1.48, "HSE06-D3(BJ)": 1.43, "rev-vdW-DF2": 1.26, "RPBE": 1.5, "ωB97M-V": 1.37}], "agreement": {"margin": 0.03, "all methods but CCSD(T) on a cluster and RPBE": {"on_each_member's_sign": {"agree": 4, "disagree": 0}, "on_each_pair's_order": {"agree": 5, "disagree": 0, "too_close_to_tell": 1}}, "all methods": {"on_each_member's_sign": {"agree": 4, "disagree": 0}, "on_each_pair's_order": {"agree": 5, "disagree": 0, "too_close_to_tell": 1}}, "HSE06-D3(BJ) against r²SCAN+rVV10": {"on_each_member's_sign": {"agree": 4, "disagree": 0}, "on_each_pair's_order": {"agree": 5, "disagree": 0, "too_close_to_tell": 1}, "mean_difference": 0.0975, "mean_absolute_difference_as_percent_of_the_mean_size": 7.2, "mean_absolute_difference_in_changes_between_members_as_percent_of_their_mean_size": 8.2}, "rev-vdW-DF2 against r²SCAN+rVV10": {"on_each_member's_sign": {"agree": 4, "disagree": 0}, "on_each_pair's_order": {"agree": 6, "disagree": 0}, "mean_difference": -0.0125, "mean_absolute_difference_as_percent_of_the_mean_size": 2.4, "mean_absolute_difference_in_changes_between_members_as_percent_of_their_mean_size": 9.4}, "ωB97M-V against r²SCAN+rVV10": {"on_each_member's_sign": {"agree": 4, "disagree": 0}, "on_each_pair's_order": {"agree": 5, "disagree": 0, "too_close_to_tell": 1}, "mean_difference": 0.07, "mean_absolute_difference_as_percent_of_the_mean_size": 5.1, "mean_absolute_difference_in_changes_between_members_as_percent_of_their_mean_size": 2.8}, "CCSD(T) on a cluster against r²SCAN+rVV10": {"on_each_member's_sign": {"agree": 4, "disagree": 0}, "on_each_pair's_order": {"agree": 6, "disagree": 0}, "mean_difference": 0.19, "mean_absolute_difference_as_percent_of_the_mean_size": 14.0, "mean_absolute_difference_in_changes_between_members_as_percent_of_their_mean_size": 4.5}, "RPBE against r²SCAN+rVV10": {"on_each_member's_sign": {"agree": 4, "disagree": 0}, "on_each_pair's_order": {"agree": 6, "disagree": 0}, "mean_difference": 0.27, "mean_absolute_difference_as_percent_of_the_mean_size": 19.9, "mean_absolute_difference_in_changes_between_members_as_percent_of_their_mean_size": 11.9}}}, {"quantity": "the saddle's energy from the gas, in eV", "methods_and_checks": ["A model of a step in thermal atomic layer etching. Materials and reagents are varied systematically, so this pair needn't be a known or workable etch. A star marks what is bound to the surface. Each gas is the one written molecule, though some would condense or form dimers, as those of Al and Ga do strongly. Plane-wave PAW DFT on slabs in the DFT code, with no zero-point terms. A learned potential proposed the structures, r²SCAN+rVV10 converged them, and any other method is a single point on those. This sort missed our check against the temperatures at which chlorosilanes begin to exchange Cl for F on fluoride powders, which tests only an order. Over 14 cases, the path's highest point over the free reagent in r²SCAN+rVV10 put 16 of 22 like pairs (73%) in the measured order, where the mark was 75% and chance gives 50%. No other reagent or sort of surface was tested. Si(CH₃)₄, which doesn't react, lay above SiCl₄ on 5 of the 5 fluorides that have both values, where the mark was 5 of 6. No single step's measured barrier was found. RPBE has no dispersion term, so can put a state that dispersion binds, as it does a large adsorbed molecule, far too high. The methods' agreement is therefore also counted without it. A value “on a cluster” is a hybrid's on the slab, corrected to the named method on a cluster that is cut from it, and so isn't independent of that hybrid's. A search with twice the effort and another seed led DFT to a highest saddle or a product over 0.1 eV lower in 8 of 28 repeated cases (by up to 1.19 eV), and to another sort of outcome in 3. On bare oxides alone, it found a lower one in 4 of 7. "], "members": [{"member": "Al", "note": "F* + Al(CH₃)₃ → CH₃* + AlF(CH₃)₂. Al goes to a terminal F of the same Si atom. It's on the prepared surface, which can rebuild to a lower form. Its own record lists a doubt.", "r²SCAN+rVV10": 0.2, "CCSD(T) on a cluster": 0.37, "HSE06-D3(BJ)": 0.25, "rev-vdW-DF2": 0.34, "RPBE": 1.13, "ωB97M-V": 0.25}, {"member": "B", "note": "F* + B(CH₃)₃ → CH₃* + BF(CH₃)₂. B goes to a terminal F of the same Si atom. It's on the prepared surface, which can rebuild to a lower form. Its own record lists a doubt.", "r²SCAN+rVV10": 1.52, "CCSD(T) on a cluster": 1.7, "HSE06-D3(BJ)": 1.56, "rev-vdW-DF2": 1.54, "RPBE": 2.23, "ωB97M-V": 1.54}, {"member": "Ga", "note": "F* + Ga(CH₃)₃ → CH₃* + GaF(CH₃)₂. Ga goes to a terminal F of the same Si atom. It's on the prepared surface, which can rebuild to a lower form. Its own record lists a doubt.", "r²SCAN+rVV10": 0.71, "CCSD(T) on a cluster": 0.92, "HSE06-D3(BJ)": 0.79, "rev-vdW-DF2": 0.83, "RPBE": 1.66, "ωB97M-V": 0.77}, {"member": "In", "note": "F* + In(CH₃)₃ → CH₃* + InF(CH₃)₂. In goes to a terminal F of the same Si atom. It's on the prepared surface, which can rebuild to a lower form. Its own record lists a doubt.", "r²SCAN+rVV10": 0.58, "CCSD(T) on a cluster": 0.78, "HSE06-D3(BJ)": 0.69, "rev-vdW-DF2": 0.7, "RPBE": 1.5, "ωB97M-V": 0.66}], "agreement": {"margin": 0.03, "all methods but CCSD(T) on a cluster and RPBE": {"on_each_member's_sign": {"agree": 4, "disagree": 0}, "on_each_pair's_order": {"agree": 6, "disagree": 0}}, "all methods": {"on_each_member's_sign": {"agree": 4, "disagree": 0}, "on_each_pair's_order": {"agree": 6, "disagree": 0}}, "HSE06-D3(BJ) against r²SCAN+rVV10": {"on_each_member's_sign": {"agree": 4, "disagree": 0}, "on_each_pair's_order": {"agree": 6, "disagree": 0}, "mean_difference": 0.07, "mean_absolute_difference_as_percent_of_the_mean_size": 9.3, "mean_absolute_difference_in_changes_between_members_as_percent_of_their_mean_size": 5.9}, "rev-vdW-DF2 against r²SCAN+rVV10": {"on_each_member's_sign": {"agree": 4, "disagree": 0}, "on_each_pair's_order": {"agree": 6, "disagree": 0}, "mean_difference": 0.1, "mean_absolute_difference_as_percent_of_the_mean_size": 13.3, "mean_absolute_difference_in_changes_between_members_as_percent_of_their_mean_size": 8.8}, "ωB97M-V against r²SCAN+rVV10": {"on_each_member's_sign": {"agree": 4, "disagree": 0}, "on_each_pair's_order": {"agree": 6, "disagree": 0}, "mean_difference": 0.0525, "mean_absolute_difference_as_percent_of_the_mean_size": 7.0, "mean_absolute_difference_in_changes_between_members_as_percent_of_their_mean_size": 4.6}, "CCSD(T) on a cluster against r²SCAN+rVV10": {"on_each_member's_sign": {"agree": 4, "disagree": 0}, "on_each_pair's_order": {"agree": 6, "disagree": 0}, "mean_difference": 0.19, "mean_absolute_difference_as_percent_of_the_mean_size": 25.2, "mean_absolute_difference_in_changes_between_members_as_percent_of_their_mean_size": 3.4}, "RPBE against r²SCAN+rVV10": {"on_each_member's_sign": {"agree": 4, "disagree": 0}, "on_each_pair's_order": {"agree": 6, "disagree": 0}, "mean_difference": 0.877, "mean_absolute_difference_as_percent_of_the_mean_size": 116.6, "mean_absolute_difference_in_changes_between_members_as_percent_of_their_mean_size": 17.8}}}, {"quantity": "the adsorption energy, in eV", "methods_and_checks": ["A model of a step in thermal atomic layer etching. Materials and reagents are varied systematically, so this pair needn't be a known or workable etch. A star marks what is bound to the surface. Each gas is the one written molecule, though some would condense or form dimers, as those of Al and Ga do strongly. Plane-wave PAW DFT on slabs in the DFT code, with no zero-point terms. A learned potential proposed the structures, r²SCAN+rVV10 converged them, and any other method is a single point on those. This sort missed our check against the temperatures at which chlorosilanes begin to exchange Cl for F on fluoride powders, which tests only an order. Over 14 cases, the path's highest point over the free reagent in r²SCAN+rVV10 put 16 of 22 like pairs (73%) in the measured order, where the mark was 75% and chance gives 50%. No other reagent or sort of surface was tested. Si(CH₃)₄, which doesn't react, lay above SiCl₄ on 5 of the 5 fluorides that have both values, where the mark was 5 of 6. No single step's measured barrier was found. RPBE has no dispersion term, so can put a state that dispersion binds, as it does a large adsorbed molecule, far too high. The methods' agreement is therefore also counted without it. A value “on a cluster” is a hybrid's on the slab, corrected to the named method on a cluster that is cut from it, and so isn't independent of that hybrid's. A search with twice the effort and another seed led DFT to a highest saddle or a product over 0.1 eV lower in 8 of 28 repeated cases (by up to 1.19 eV), and to another sort of outcome in 3. On bare oxides alone, it found a lower one in 4 of 7. "], "members": [{"member": "Al", "note": "F* + Al(CH₃)₃ → CH₃* + AlF(CH₃)₂. It's on the prepared surface, which can rebuild to a lower form. Its own record lists a doubt.", "r²SCAN+rVV10": -0.64, "CCSD(T) on a cluster": -0.62, "HSE06-D3(BJ)": -0.67, "rev-vdW-DF2": -0.53, "RPBE": 0.24, "ωB97M-V": -0.66}, {"member": "B", "note": "F* + B(CH₃)₃ → CH₃* + BF(CH₃)₂. It's on the prepared surface, which can rebuild to a lower form. Its own record lists a doubt.", "r²SCAN+rVV10": -0.47, "CCSD(T) on a cluster": -0.49, "HSE06-D3(BJ)": -0.49, "rev-vdW-DF2": -0.39, "RPBE": 0.45, "ωB97M-V": -0.5}, {"member": "Ga", "note": "F* + Ga(CH₃)₃ → CH₃* + GaF(CH₃)₂. It's on the prepared surface, which can rebuild to a lower form. Its own record lists a doubt.", "r²SCAN+rVV10": -0.62, "CCSD(T) on a cluster": -0.61, "HSE06-D3(BJ)": -0.65, "rev-vdW-DF2": -0.51, "RPBE": 0.31, "ωB97M-V": -0.63}, {"member": "In", "note": "F* + In(CH₃)₃ → CH₃* + InF(CH₃)₂. It's on the prepared surface, which can rebuild to a lower form. Its own record lists a doubt.", "r²SCAN+rVV10": -0.71, "CCSD(T) on a cluster": -0.7, "HSE06-D3(BJ)": -0.74, "rev-vdW-DF2": -0.56, "RPBE": 0.31, "ωB97M-V": -0.71}], "agreement": {"margin": 0.03, "all methods but CCSD(T) on a cluster and RPBE": {"on_each_member's_sign": {"agree": 4, "disagree": 0}, "on_each_pair's_order": {"agree": 4, "disagree": 0, "too_close_to_tell": 2}}, "all methods": {"on_each_member's_sign": {"agree": 0, "disagree": 4}, "on_each_pair's_order": {"agree": 3, "disagree": 1, "too_close_to_tell": 2}}, "HSE06-D3(BJ) against r²SCAN+rVV10": {"on_each_member's_sign": {"agree": 4, "disagree": 0}, "on_each_pair's_order": {"agree": 5, "disagree": 0, "too_close_to_tell": 1}, "mean_difference": -0.0275, "mean_absolute_difference_as_percent_of_the_mean_size": 4.5, "mean_absolute_difference_in_changes_between_members_as_percent_of_their_mean_size": 4.1}, "rev-vdW-DF2 against r²SCAN+rVV10": {"on_each_member's_sign": {"agree": 4, "disagree": 0}, "on_each_pair's_order": {"agree": 4, "disagree": 0, "too_close_to_tell": 2}, "mean_difference": 0.112, "mean_absolute_difference_as_percent_of_the_mean_size": 18.4, "mean_absolute_difference_in_changes_between_members_as_percent_of_their_mean_size": 28.4}, "ωB97M-V against r²SCAN+rVV10": {"on_each_member's_sign": {"agree": 4, "disagree": 0}, "on_each_pair's_order": {"agree": 5, "disagree": 0, "too_close_to_tell": 1}, "mean_difference": -0.015, "mean_absolute_difference_as_percent_of_the_mean_size": 2.5, "mean_absolute_difference_in_changes_between_members_as_percent_of_their_mean_size": 13.5}, "CCSD(T) on a cluster against r²SCAN+rVV10": {"on_each_member's_sign": {"agree": 4, "disagree": 0}, "on_each_pair's_order": {"agree": 5, "disagree": 0, "too_close_to_tell": 1}, "mean_difference": 0.005, "mean_absolute_difference_as_percent_of_the_mean_size": 2.5, "mean_absolute_difference_in_changes_between_members_as_percent_of_their_mean_size": 16.2}, "RPBE against r²SCAN+rVV10": {"on_each_member's_sign": {"agree": 0, "disagree": 4}, "on_each_pair's_order": {"agree": 3, "disagree": 1, "too_close_to_tell": 2}, "mean_difference": 0.938, "mean_absolute_difference_as_percent_of_the_mean_size": 153.7, "mean_absolute_difference_in_changes_between_members_as_percent_of_their_mean_size": 58.1}}}, {"quantity": "the reaction energy, in eV", "methods_and_checks": ["A model of a step in thermal atomic layer etching. Materials and reagents are varied systematically, so this pair needn't be a known or workable etch. A star marks what is bound to the surface. Each gas is the one written molecule, though some would condense or form dimers, as those of Al and Ga do strongly. Plane-wave PAW DFT on slabs in the DFT code, with no zero-point terms. A learned potential proposed the structures, r²SCAN+rVV10 converged them, and any other method is a single point on those. This sort missed our check against the temperatures at which chlorosilanes begin to exchange Cl for F on fluoride powders, which tests only an order. Over 14 cases, the path's highest point over the free reagent in r²SCAN+rVV10 put 16 of 22 like pairs (73%) in the measured order, where the mark was 75% and chance gives 50%. No other reagent or sort of surface was tested. Si(CH₃)₄, which doesn't react, lay above SiCl₄ on 5 of the 5 fluorides that have both values, where the mark was 5 of 6. No single step's measured barrier was found. RPBE has no dispersion term, so can put a state that dispersion binds, as it does a large adsorbed molecule, far too high. The methods' agreement is therefore also counted without it. A value “on a cluster” is a hybrid's on the slab, corrected to the named method on a cluster that is cut from it, and so isn't independent of that hybrid's. A search with twice the effort and another seed led DFT to a highest saddle or a product over 0.1 eV lower in 8 of 28 repeated cases (by up to 1.19 eV), and to another sort of outcome in 3. On bare oxides alone, it found a lower one in 4 of 7. "], "members": [{"member": "Al", "note": "F* + Al(CH₃)₃ → CH₃* + AlF(CH₃)₂. It's on the prepared surface, which can rebuild to a lower form. Its own record lists a doubt.", "r²SCAN+rVV10": -0.7, "CCSD(T) on a cluster": -0.69, "HSE06-D3(BJ)": -0.72, "rev-vdW-DF2": -0.77, "RPBE": -0.71, "ωB97M-V": -0.72}, {"member": "B", "note": "F* + B(CH₃)₃ → CH₃* + BF(CH₃)₂. It's on the prepared surface, which can rebuild to a lower form. Its own record lists a doubt.", "r²SCAN+rVV10": -0.17, "CCSD(T) on a cluster": -0.14, "HSE06-D3(BJ)": -0.23, "rev-vdW-DF2": -0.24, "RPBE": -0.23, "ωB97M-V": -0.21}, {"member": "Ga", "note": "F* + Ga(CH₃)₃ → CH₃* + GaF(CH₃)₂. It's on the prepared surface, which can rebuild to a lower form. Its own record lists a doubt.", "r²SCAN+rVV10": 0.06, "CCSD(T) on a cluster": 0.16, "HSE06-D3(BJ)": 0.04, "rev-vdW-DF2": -0.03, "RPBE": -0.01, "ωB97M-V": 0.07}, {"member": "In", "note": "F* + In(CH₃)₃ → CH₃* + InF(CH₃)₂. It's on the prepared surface, which can rebuild to a lower form. Its own record lists a doubt.", "r²SCAN+rVV10": 0.09, "CCSD(T) on a cluster": 0.22, "HSE06-D3(BJ)": 0.11, "rev-vdW-DF2": 0.0, "RPBE": 0.01, "ωB97M-V": 0.14}], "agreement": {"margin": 0.03, "all methods but CCSD(T) on a cluster and RPBE": {"on_each_member's_sign": {"agree": 2, "disagree": 0, "too_close_to_tell": 2}, "on_each_pair's_order": {"agree": 5, "disagree": 0, "too_close_to_tell": 1}}, "all methods": {"on_each_member's_sign": {"agree": 2, "disagree": 0, "too_close_to_tell": 2}, "on_each_pair's_order": {"agree": 5, "disagree": 0, "too_close_to_tell": 1}}, "HSE06-D3(BJ) against r²SCAN+rVV10": {"on_each_member's_sign": {"agree": 4, "disagree": 0}, "on_each_pair's_order": {"agree": 5, "disagree": 0, "too_close_to_tell": 1}, "mean_difference": -0.02, "mean_absolute_difference_as_percent_of_the_mean_size": 11.8, "mean_absolute_difference_in_changes_between_members_as_percent_of_their_mean_size": 9.2}, "rev-vdW-DF2 against r²SCAN+rVV10": {"on_each_member's_sign": {"agree": 2, "disagree": 0, "too_close_to_tell": 2}, "on_each_pair's_order": {"agree": 5, "disagree": 0, "too_close_to_tell": 1}, "mean_difference": -0.08, "mean_absolute_difference_as_percent_of_the_mean_size": 31.4, "mean_absolute_difference_in_changes_between_members_as_percent_of_their_mean_size": 3.1}, "ωB97M-V against r²SCAN+rVV10": {"on_each_member's_sign": {"agree": 4, "disagree": 0}, "on_each_pair's_order": {"agree": 5, "disagree": 0, "too_close_to_tell": 1}, "mean_difference": 0.0, "mean_absolute_difference_as_percent_of_the_mean_size": 11.8, "mean_absolute_difference_in_changes_between_members_as_percent_of_their_mean_size": 11.5}, "CCSD(T) on a cluster against r²SCAN+rVV10": {"on_each_member's_sign": {"agree": 4, "disagree": 0}, "on_each_pair's_order": {"agree": 5, "disagree": 0, "too_close_to_tell": 1}, "mean_difference": 0.0675, "mean_absolute_difference_as_percent_of_the_mean_size": 26.5, "mean_absolute_difference_in_changes_between_members_as_percent_of_their_mean_size": 16.5}, "RPBE against r²SCAN+rVV10": {"on_each_member's_sign": {"agree": 2, "disagree": 0, "too_close_to_tell": 2}, "on_each_pair's_order": {"agree": 5, "disagree": 0, "too_close_to_tell": 1}, "mean_difference": -0.055, "mean_absolute_difference_as_percent_of_the_mean_size": 21.6, "mean_absolute_difference_in_changes_between_members_as_percent_of_their_mean_size": 8.5}}}]}